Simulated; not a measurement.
{"formula": "LiMnSc4S8", "space_group": "Cm", "property": "magnetic ground state among collinear orders", "method": {"name": "r²SCAN", "program": "dft", "known_error": "On insulators without a U in our tests, it told rightly whether a magnet has a net moment or is an antiferromagnet in 124 of 135, missed measured ordered moments by 0.4 μB on average, and gave an order to 9 of 22 that really have none. Its competing phases and elements may have used any of our builds. Put on one zero, their energies agreed within 0.13 meV per atom in nine of ten, but about one magnetic run in fifty ended in another state."}, "notes": ["The moments are spins alone, and a site's is that within a sphere whose radius is about 0.4 of its atom's shortest bond.", "A label such as S5 counts that element's sites, in the structure's order."], "caution": "Some of these results are doubtful; see the notes after them.", "values": {"magnetic_order": "ferromagnetic", "kind_of_order_is_decided_in_this_method": true, "net_moment_μB_per_formula_unit": 4.0, "magnetisation_T": 0.16, "site_moments_μB": {"Mn": 3.7, "S5": -0.04, "S1": 0.04}, "list_of_orders_from_another_structure_or_filling": [{"order": "parallel spins", "energy_meV_per_magnetic_atom": 0}, {"order": "spins opposed in 1/6 of the Mn–Mn pairs at 7.44 Å", "energy_meV_per_magnetic_atom": 16.4}, {"order": "spins opposed in 1/3 of the Mn–Mn pairs at 7.44 Å", "energy_meV_per_magnetic_atom": 34}, {"order": "spins opposed in 2/3 of the Mn–Mn pairs at 7.44 Å", "energy_meV_per_magnetic_atom": 80}, {"order": "spins opposed in all of the Mn–Mn pairs at 7.44 Å", "energy_meV_per_magnetic_atom": 104}]}, "structure": {"cell": {"a": 13.045, "b": 7.47, "c": 7.347, "beta": 123.89}, "sites": [["Li", "2a", 0, 0, 0], ["Mn", "2a", 0.3627, 0, 0.6267], ["Sc", "2a", 0.3737, 0, 0.1187], ["Sc", "2a", 0.7604, 0, 0.2714], ["Sc", "4b", 0.1331, 0.2401, 0.6404], ["S", "2a", 0.1264, 0, 0.3953], ["S", "2a", 0.1409, 0, 0.8895], ["S", "2a", 0.6162, 0, 0.3829], ["S", "2a", 0.6339, 0, 0.8767], ["S", "4b", 0.3698, 0.2266, 0.859], ["S", "4b", 0.3885, 0.2238, 0.4123]], "relaxed_in": "r²SCAN", "starting_structure": "a calculated one from the Alexandria database"}, "ground_state": {"method": "r²SCAN", "program": "dft", "energy_above_hull_meV_per_atom": 81}, "notes_on_the_results": {"notes": ["By their coarse meshes of k-points, the list's energies can be several meV off.", "The runs in the list of orders had another structure, spin state or filling of the orbitals than the ground state, so their energies don't measure the coupling of its spins.", "The crystal's relaxation began in space group R3m with 14 atoms in the primitive cell, and didn't keep that symmetry.", "This is the lowest state found from seven collinear starts. The list's distances and energies, per Mn, are from rougher runs with fewer k-points, on the structure to which parallel spins first relaxed. With the two compared states relaxed and with the full k-points, the best other state (spins opposed in 1/3 of the pairs at 7.44 Å) lies 4.0 meV per Mn higher.", "Parallel spins gain 45 meV per Mn on leaving the crystal's symmetry, under which the electrons share a degenerate level's orbitals equally. That comes from filling some of those orbitals rather than others, together with the distortion, and mostly from the filling if the atoms hardly move.", "Without a U, the gap in r²SCAN of a compound with moments on an open d shell can be several times too narrow."]}}